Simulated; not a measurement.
{"material": "Pnnm Zr₂Se(010) on P-3m1 TiSe₂(0001)", "family": "joints between two conductors", "design": {"substrate": "TiSe2", "film": "Zr2Se", "fit": 1}, "method": "One abrupt interface between two stoichiometric slabs in vacuum, at 0 K, with the film strained to the substrate. Indices are on the axes of each space group's standard setting. Each crystal was relaxed beforehand in r²SCAN+rVV10 in VASP. The learned potential PET-MAD ranked its faces and endings, and with D3 chose the arrangement, and but for magnetic metals and some other magnets set the film's thinning and inner displacements and each slab's far face, which DFT holds as they are. r²SCAN+rVV10 in our DFT code (PAW, 480 eV, dipole correction) relaxed up to 6 Å on each side of the interface, and the same atoms of each slab alone, for up to three pairs of endings. The values are those of the pair with the highest work of separation less the cost of its two cuts, which is the potential's less what the bare slabs gain in DFT.", "check_against_measurements": {"summary": "The works were compared with published values for 30 pairs. The 6 pairs of solid elements, whose values rest on estimated surface energies, were 0.27 J/m² off (root mean square), but the 24 of a metal on a carbide, nitride or boride, mostly measured as liquid drops and then raised by 28% (the median by which the solid metals' calculated surface energies exceed their liquids' measured surface tensions), were 1.3 J/m² too high on average, and their differences hardly beat predicting none (1.15 against 1.26 J/m²). The work functions of 41 faces, nearly all of elements, were 0.31 eV off, and 0.11 eV too low on average. Works between other compounds, and the distance, are unchecked. About a fifth of the library was added after this comparison: most of its magnets, ordered alloys and semimetals, every crystal of over 24 atoms, and those with Pr, Nd or a noble gas.", "properties": {"work of separation": {"bar": "missed, with an error in a change of 1.18 J/m², against a bar of 0.45 and 1.44 for predicting no change", "least_change_taken_as_resolved": "1.45 J/m²"}, "contact potential": {"bar": "missed, with an error in a change of 0.41 eV, against a bar of 0.30 and 0.82 for predicting no change", "least_change_taken_as_resolved": "0.45 eV"}}}, "warnings": ["Only those faces of Zr₂Se that have small cells were tried, so it may have one of lower energy.", "Nothing tests how far the two crystals would react in time, or whether this interface could be grown. Other faces, endings or oxygen contents can give very different values."], "caution": "Some of these results are doubtful; see the notes after them.", "substrate": {"formula": "TiSe2", "space_group": "P-3m1", "lattice_lengths_A": [3.546, 3.546, 6.074], "face": "(0001)", "cells_in_the_ending": 1, "outer_planes_before_relaxing": "Se, Ti at 1.5 Å", "on_the_relaxed_bare_face": "each element's outermost atom lies at a depth of 0.0 Å for Se and 1.5 Å for Ti", "bare_work_function_eV": 5.5}, "film": {"formula": "Zr2Se", "space_group": "Pnnm", "lattice_lengths_A": [12.661, 15.819, 3.618], "face": "(010)", "cells_in_the_ending": 1, "outer_planes_before_relaxing": "ZrSe, Zr₂ at 0.7 Å, ZrSe at 1.4 Å, Se at 2.3 Å", "on_the_relaxed_bare_face": "each element's outermost atom lies at a depth of 0.0 Å for Se and 0.1 Å for Zr", "note": "The lattice lengths are the unstrained crystal's, and the bare levels the strained film's.", "bare_work_function_eV": 3.88}, "fit": "1 cell of Zr₂Se(010) on 4 of TiSe₂(0001), with [001] along [11-20], in 43.6 Å² and 60 atoms; the film is strained by −2.0% and −3.0% in the plane and +2.3% along its normal", "values": {"work_of_separation_J_per_m2": 2.07, "shortest_distance_across_A": 2.62, "contact_potential_eV": -1.62}, "standard_errors": {}, "definitions": {"work_of_separation_J_per_m2": "The energy to part the interface into two relaxed slabs, with the film still strained.", "shortest_distance_across_A": "The shortest distance between an atom of the substrate and one of the film.", "contact_potential_eV": "The film's work function less the substrate's, on the bare faces that join."}, "search": ["the learned potential PET-MAD, with D3's dispersion, relaxed 48 placings of 3 pairs of endings, and has a work of separation of 2.17 J/m² for this one", "TiSe₂ ends, before relaxing and in one cell of its face, in Se, Ti at 1.5 Å", "Zr₂Se ends, before relaxing and in one cell of its face, in ZrSe, Zr₂ at 0.7 Å, ZrSe at 1.4 Å, Se at 2.3 Å"], "other_endings": ["in the same DFT with Zr₂Se ending in Se, Zr at 0.6 Å, Zr₂Se at 1.1 Å, Zr at 2.0 Å, which ranks 0.66 J/m² behind: contact potential −1.73 eV and work of separation 1.42 J/m², with a bare work function of 3.77 eV for Zr₂Se and Zr–Se nearest across (its joined cell's furthest atom, of Zr, moved 0.87 Å)", "in the same DFT with Zr₂Se ending in Se, Zr at 0.6 Å, Zr at 1.4 Å, Se at 2.2 Å (the cut goes through a plane of Zr₂, and leaves it partly filled, with Zr), which ranks 1.44 J/m² behind: contact potential −1.85 eV and work of separation 0.62 J/m², with a bare work function of 3.65 eV for Zr₂Se and Zr–Se nearest across (its joined cell's furthest atom, of Se, moved 0.44 Å)"], "bonding": "shortest distance across 2.62 Å (Zr–Se, the film's atom first); contacts within 1.17 times their covalent radii and 0.7 Å of both atoms' shortest: Zr–Se 18.4 per nm² at 2.62–2.82 Å", "structure": {"cell_A": [[3.546, 0.0, 0.0], [0.0, 12.284, 0.0], [0.0, 0.0, 40.32]], "symbols": "Se Ti Se Se Ti Se Se Ti Se Se Ti Se Se Ti Se Se Ti Se Se Ti Se Se Ti Se Se Zr Zr Se Zr Zr Zr Zr Se Zr Zr Se Zr Se Zr Zr Se Zr Se Zr Zr Se Zr Zr Zr Zr Se Zr Zr Se Zr Se Zr Zr Se Zr", "substrate_atoms": 24, "positions_from_the_learned_potential_A": [[1.77, 1.02, 6.86], [3.54, 12.27, 8.37], [3.54, 2.05, 9.9], [1.77, 0.84, 14.09], [3.54, 11.58, 15.05], [3.54, 2.17, 16.5], [3.54, 4.09, 6.86], [1.76, 3.06, 8.37], [1.77, 5.12, 9.9], [3.54, 4.0, 13.49], [1.77, 3.42, 15.19], [1.77, 5.71, 16.5], [1.77, 7.17, 6.86], [3.54, 6.13, 8.37], [3.54, 8.19, 9.9], [1.77, 6.88, 12.84], [3.54, 6.32, 14.58], [0.0, 8.85, 15.49], [3.54, 10.24, 6.86], [1.76, 9.2, 8.37], [1.77, 11.26, 9.9], [3.55, 10.57, 12.68], [1.77, 9.13, 13.73], [1.77, 11.44, 17.22], [1.77, 11.59, 33.46], [1.77, 1.84, 32.68], [3.53, 6.62, 32.3], [1.76, 4.56, 32.4], [1.76, 9.19, 32.24], [3.54, 11.99, 31.38], [3.54, 3.36, 30.62], [1.77, 6.11, 29.86], [1.77, 10.66, 29.77], [3.54, 8.63, 29.79], [1.77, 1.1, 29.21], [1.77, 3.75, 28.57], [3.54, 11.3, 27.79], [3.54, 6.65, 27.72], [1.77, 8.62, 27.09], [3.54, 2.47, 26.95], [1.77, 0.51, 26.32], [1.77, 5.15, 26.24], [3.54, 9.88, 25.43], [3.54, 7.23, 24.79], [1.77, 2.47, 24.26], [3.54, 4.5, 24.23], [3.54, 12.26, 24.21], [1.76, 9.48, 23.42], [1.76, 5.83, 22.6], [3.54, 3.01, 21.73], [3.54, 10.79, 21.75], [1.77, 0.53, 21.58], [3.54, 8.06, 21.33], [3.54, 5.41, 20.56], [1.77, 10.26, 19.69], [1.77, 2.57, 19.58], [3.54, 0.65, 18.7], [1.77, 6.77, 19.1], [3.54, 8.63, 18.52], [3.54, 4.23, 18.12]], "relaxed_positions_A": [[1.77, 1.02, 6.86], [3.54, 12.27, 8.37], [3.54, 2.05, 9.9], [1.77, 0.81, 14.11], [3.54, 11.56, 15.06], [3.54, 2.16, 16.57], [3.54, 4.09, 6.86], [1.76, 3.06, 8.37], [1.77, 5.12, 9.9], [3.54, 3.98, 13.57], [1.77, 3.42, 15.27], [1.77, 5.69, 16.59], [1.77, 7.17, 6.86], [3.54, 6.13, 8.37], [3.54, 8.19, 9.9], [1.77, 6.86, 12.89], [3.54, 6.32, 14.6], [-0.01, 8.83, 15.52], [3.54, 10.24, 6.86], [1.76, 9.2, 8.37], [1.77, 11.26, 9.9], [3.54, 10.54, 12.69], [1.77, 9.13, 13.74], [1.77, 11.45, 17.24], [1.77, 11.61, 33.53], [1.77, 1.86, 32.74], [3.53, 6.64, 32.36], [1.76, 4.58, 32.46], [1.76, 9.21, 32.3], [3.54, 12.01, 31.44], [3.54, 3.37, 30.69], [1.77, 6.13, 29.92], [1.77, 10.67, 29.84], [3.54, 8.65, 29.85], [1.77, 1.12, 29.27], [1.77, 3.77, 28.63], [3.54, 11.32, 27.85], [3.54, 6.67, 27.78], [1.77, 8.64, 27.15], [3.54, 2.49, 27.02], [1.77, 0.53, 26.38], [1.77, 5.17, 26.31], [3.54, 9.9, 25.49], [3.54, 7.25, 24.86], [1.77, 2.49, 24.32], [3.54, 4.52, 24.3], [3.54, 12.28, 24.28], [1.77, 9.51, 23.48], [1.77, 5.82, 22.66], [3.54, 3.03, 21.79], [3.54, 10.8, 21.81], [1.77, 0.54, 21.64], [3.54, 8.09, 21.37], [3.54, 5.43, 20.62], [1.77, 10.3, 19.73], [1.77, 2.58, 19.65], [3.54, 0.63, 18.77], [1.77, 6.78, 19.09], [3.54, 8.65, 18.58], [3.54, 4.2, 18.2]], "largest_force_eV_per_A": 0.025}, "notes_on_the_results": {"warnings": ["TiSe₂ has few states at its Fermi level, which its faces, strain or doping can therefore move, and it's calculated without spin–orbit coupling.", "The joined cell has rearranged, moving an atom of Se in TiSe₂ by 1.4 Å, and another search could end elsewhere.", "In the joined cell, through much of the slab of TiSe₂, some distances between neighbours have changed by about 0.3 Å beyond any strain, so it may no longer have the structure that is named."]}, "run_times": ["structure search with the learned potential PET-MAD and D3 (60 atoms): 150 s on 16 vCPUs (AMD EPYC).", "r²SCAN+rVV10 relaxation of a slab in our DFT code, 7 runs (24 to 60 atoms): 73 to 262 s each on 16 vCPUs (AMD EPYC, Intel Xeon).", "r²SCAN+rVV10 single point of a slab in our DFT code, 3 runs (60 atoms): 338 to 426 s each on 60 vCPUs (Intel Xeon).", "r²SCAN+rVV10 single point of a slab in our DFT code, 4 runs (24 to 36 atoms): 63 to 132 s each on 16 vCPUs (AMD EPYC)."]}